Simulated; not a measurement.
{"material": "amorphous Ti₀.₉Ta₀.₁O₂.₀₅ on InAlAs₂", "family": "amorphous insulators on silicon, germanium and other cubic channels", "design": {"channel": "InAlAs2", "host": "Ti", "guest": "Ta", "share": 0.1, "nitrogen": 0}, "what": "one cell of amorphous Ti₀.₉Ta₀.₁O₂.₀₅", "formula": "Ta4Ti31O72", "method": "Quenched from the melt with the learned potential PET-MAD, which also gave the vibrations, and relaxed with its cell in r²SCAN (our DFT code). The gap with vibrations is from one snapshot, so its difference from the gap at rest is noisy. A gap is at Γ. It passes over one filled level for every 20 anions, and up to as many empty ones that are spread over fewer than ten atoms. The number of empty levels that are passed over is 0 in r²SCAN, 0 in HSE06, and in dielectric-dependent PBE0 0 at rest and 3 in the snapshot. So those four gaps may not all end on the same level. With no empty level passed over in each, and the same filled ones, the gaps would be 3.57, 4.79, 5.48 and 4.83 eV. Our DFT code is version 0.2.0, and VASP is version 6.6.1, in our patched build r10. PET-MAD gives forces in two ways, as the gradient of its energy and by a quicker direct prediction, which needn't agree with it. This cell was quenched with the gradient, and the glasses in the method's own check against measurements with the direct forces. The optical permittivity is from r²SCAN in VASP.", "check_against_measurements": {"summary": "This method failed its check, against internal photoemission from one group on 12 channels and photoemission from seven groups on silicon. Between channels, a change in the insulator's conduction edge over the channel's valence edge was 0.68 eV off (root mean square), where 0.5 was allowed and predicting no change gives 0.70. A change of insulator was 0.69 eV off for electrons, against 0.64, and 0.87 for holes, against 0.92. Without silica, both were about twice as far off as predicting no change. Against internal photoemission, the conduction edges of insulators other than silica lay 0.5 eV too low on silicon, on average, and 0.5 eV too high on germanium. Barriers for holes were 0.7 eV too high on average, and Al₂O₃'s and HfO₂'s on silicon 0.9 to 2.3 eV too high. Nine of the alloy channels weren't compared, SiGe among them. The channel's gap, which the barrier for electrons subtracts, is unchecked, as are the density, the permittivity and the bonds.", "properties": {}}, "caveats": ["By our own rule, a cell is partly crystallised if its cations' strongest Bragg peak is over half a perfect crystal's. Glassy ones have 0.15 to 0.4 of it, and some lie between.", "The hybrid's gaps of these glasses can miss those of real films by about 2 eV either way. Silica's is 9.9 eV against a measured 8.9 (Afanas'ev and Stesmans, 2000)."], "quench_ps": 14.4, "partly_crystallised": false, "density_g_cm3": 3.521, "optical_permittivity_zz": 4.127, "gap_ev": {"r2scan": 3.572, "hse06": 4.788, "dielectric_dependent_pbe0": 5.481, "dielectric_dependent_pbe0_with_vibrations": 5.18}, "cations": {"Ta": {"anions_around": 5.5, "median_bond_angstrom": 1.94}, "Ti": {"anions_around": 5.032, "median_bond_angstrom": 1.877}}, "largest_force_left_ev_angstrom": 0.043, "structure_from_learned_potential": {"lattice_angstrom": [[11.669, 0.0, 0.0], [0.0, 11.669, 0.0], [0.0, 0.0, 11.669]], "sites_fractional": [["O", 0.4116, 0.6107, 0.6017], ["Ti", 0.5555, 0.9707, 0.5017], ["O", 0.5751, 0.9084, 0.0218], ["O", 0.705, 0.2513, 0.5071], ["Ti", 0.002, 0.9074, 0.1837], ["Ti", 0.0541, 0.2925, 0.975], ["Ti", 0.8261, 0.4076, 0.2215], ["Ti", 0.6485, 0.2065, 0.1291], ["Ti", 0.8481, 0.6728, 0.2324], ["Ti", 0.4313, 0.9066, 0.7232], ["O", 0.783, 0.677, 0.3738], ["O", 0.98, 0.5166, 0.7632], ["O", 0.4517, 0.6345, 0.3813], ["O", 0.288, 0.8619, 0.3277], ["O", 0.8041, 0.542, 0.1378], ["O", 0.6833, 0.0165, 0.416], ["O", 0.1515, 0.6015, 0.9999], ["Ti", 0.6785, 0.4898, 0.0146], ["O", 0.918, 0.1848, 0.4437], ["O", 0.65, 0.5887, 0.527], ["O", 0.3523, 0.7672, 0.7637], ["O", 0.1041, 0.1962, 0.8341], ["O", 0.4897, 0.9966, 0.8302], ["Ti", 0.7791, 0.5344, 0.4459], ["O", 0.3201, 0.6729, 0.1774], ["O", 0.2677, 0.0805, 0.4253], ["O", 0.1475, 0.2805, 0.0928], ["O", 0.3506, 0.0614, 0.2186], ["O", 0.1431, 0.9589, 0.1404], ["O", 0.7645, 0.2029, 0.2687], ["O", 0.3828, 0.5339, 0.8445], ["O", 0.9081, 0.024, 0.2258], ["Ti", 0.0424, 0.5284, 0.9118], ["Ti", 0.2116, 0.9978, 0.2748], ["Ti", 0.4124, 0.4112, 0.9345], ["O", 0.9799, 0.7535, 0.2106], ["O", 0.5395, 0.8124, 0.6329], ["O", 0.7591, 0.5224, 0.8876], ["O", 0.9359, 0.921, 0.0231], ["Ti", 0.6553, 0.1648, 0.388], ["O", 0.081, 0.0565, 0.6232], ["Ti", 0.2413, 0.5548, 0.1156], ["O", 0.8392, 0.1624, 0.6804], ["O", 0.0997, 0.1515, 0.2841], ["O", 0.9261, 0.5278, 0.3188], ["O", 0.8632, 0.4318, 0.5453], ["O", 0.1395, 0.3998, 0.8828], ["Ti", 0.0765, 0.53, 0.3763], ["Ta", 0.2466, 0.0471, 0.5849], ["O", 0.107, 0.3752, 0.4023], ["O", 0.1963, 0.8609, 0.5633], ["Ti", 0.759, 0.0276, 0.7037], ["Ti", 0.0393, 0.4495, 0.639], ["O", 0.5637, 0.402, 0.9529], ["O", 0.4068, 0.984, 0.5821], ["Ti", 0.9275, 0.1635, 0.291], ["Ti", 0.8569, 0.0533, 0.9723], ["O", 0.5379, 0.17, 0.0257], ["Ti", 0.8079, 0.6605, 0.8366], ["O", 0.265, 0.1905, 0.649], ["O", 0.8269, 0.9215, 0.6154], ["Ti", 0.9104, 0.7934, 0.6126], ["Ti", 0.6365, 0.767, 0.0611], ["O", 0.2733, 0.9631, 0.7368], ["O", 0.7273, 0.4338, 0.3416], ["O", 0.9684, 0.4264, 0.0005], ["Ti", 0.1882, 0.8195, 0.7321], ["Ti", 0.2209, 0.3, 0.7632], ["O", 0.0778, 0.9229, 0.3403], ["O", 0.9872, 0.7691, 0.4824], ["Ta", 0.5256, 0.6884, 0.5212], ["O", 0.7291, 0.084, 0.0666], ["O", 0.6242, 0.0274, 0.6368], ["O", 0.0192, 0.8279, 0.721], ["Ti", 0.1309, 0.8016, 0.4289], ["Ti", 0.0036, 0.1355, 0.7263], ["O", 0.9371, 0.0119, 0.823], ["Ta", 0.1514, 0.3066, 0.2601], ["Ti", 0.8545, 0.2713, 0.5542], ["Ti", 0.5858, 0.0376, 0.95], ["O", 0.1455, 0.8492, 0.8894], ["O", 0.5954, 0.6136, 0.0484], ["O", 0.1671, 0.6622, 0.3716], ["O", 0.7193, 0.3491, 0.1067], ["Ti", 0.9986, 0.8524, 0.8846], ["O", 0.7592, 0.7729, 0.1509], ["O", 0.5148, 0.8328, 0.4215], ["Ti", 0.399, 0.1595, 0.3204], ["O", 0.5, 0.1148, 0.4413], ["O", 0.7181, 0.7576, 0.9094], ["O", 0.3486, 0.2971, 0.8467], ["O", 0.1746, 0.6602, 0.7251], ["Ta", 0.4093, 0.7558, 0.2831], ["O", 0.0512, 0.5543, 0.5286], ["O", 0.9511, 0.6959, 0.9047], ["O", 0.3421, 0.4477, 0.0682], ["O", 0.0033, 0.2878, 0.6495], ["O", 0.1514, 0.4796, 0.2222], ["O", 0.5259, 0.7863, 0.1873], ["O", 0.9319, 0.1831, 0.9866], ["Ti", 0.3211, 0.6121, 0.7291], ["O", 0.5478, 0.2054, 0.258], ["O", 0.3061, 0.2847, 0.2968], ["O", 0.9567, 0.3119, 0.2277], ["O", 0.8191, 0.6881, 0.6804], ["O", 0.7251, 0.035, 0.8613], ["O", 0.1991, 0.4276, 0.6735]]}, "structure_after_r2scan": {"lattice_angstrom": [[11.6, 0.186, -0.021], [0.186, 11.566, -0.229], [-0.021, -0.229, 11.817]], "sites_fractional": [["O", 0.4296, 0.6143, 0.6058], ["Ti", 0.5574, 0.9706, 0.5014], ["O", 0.5702, 0.9131, 0.0206], ["O", 0.6984, 0.2491, 0.51], ["Ti", 0.9998, 0.9003, 0.1825], ["Ti", 0.0555, 0.2913, 0.9723], ["Ti", 0.8208, 0.4048, 0.2242], ["Ti", 0.6458, 0.2083, 0.1354], ["Ti", 0.8409, 0.674, 0.234], ["Ti", 0.4365, 0.9237, 0.7202], ["O", 0.7778, 0.6824, 0.373], ["O", 0.9815, 0.5178, 0.7678], ["O", 0.4627, 0.6307, 0.3805], ["O", 0.2863, 0.8555, 0.3282], ["O", 0.7998, 0.5391, 0.1417], ["O", 0.6863, 0.013, 0.4192], ["O", 0.1508, 0.6023, 0.0079], ["Ti", 0.6815, 0.4881, 0.0109], ["O", 0.9185, 0.1799, 0.4457], ["O", 0.6636, 0.5943, 0.5306], ["O", 0.3697, 0.7857, 0.7715], ["O", 0.1055, 0.1962, 0.8315], ["O", 0.4895, 0.014, 0.8314], ["Ti", 0.79, 0.5366, 0.4448], ["O", 0.3234, 0.6584, 0.185], ["O", 0.2638, 0.0803, 0.4212], ["O", 0.1467, 0.2734, 0.0905], ["O", 0.3516, 0.0489, 0.2204], ["O", 0.1426, 0.9444, 0.1399], ["O", 0.7624, 0.2066, 0.2731], ["O", 0.3895, 0.5448, 0.8522], ["O", 0.9041, 0.0207, 0.2261], ["Ti", 0.0441, 0.5286, 0.917], ["Ti", 0.209, 0.9927, 0.2719], ["Ti", 0.4178, 0.4132, 0.9269], ["O", 0.9761, 0.7485, 0.2122], ["O", 0.5451, 0.8235, 0.6258], ["O", 0.7683, 0.5204, 0.8903], ["O", 0.9381, 0.9235, 0.0208], ["Ti", 0.653, 0.1613, 0.3899], ["O", 0.076, 0.0544, 0.6219], ["Ti", 0.2404, 0.5454, 0.1185], ["O", 0.834, 0.1567, 0.6803], ["O", 0.0985, 0.147, 0.2783], ["O", 0.9223, 0.5264, 0.321], ["O", 0.8615, 0.4255, 0.5457], ["O", 0.1433, 0.3992, 0.8861], ["Ti", 0.0729, 0.5299, 0.383], ["Ta", 0.2427, 0.0459, 0.5762], ["O", 0.1054, 0.3746, 0.4012], ["O", 0.1985, 0.8629, 0.56], ["Ti", 0.7501, 0.0285, 0.7066], ["Ti", 0.026, 0.4474, 0.6379], ["O", 0.5712, 0.3989, 0.9426], ["O", 0.4048, 0.9893, 0.5774], ["Ti", 0.9262, 0.1608, 0.2936], ["Ti", 0.8576, 0.0563, 0.9696], ["O", 0.5334, 0.1769, 0.0323], ["Ti", 0.8119, 0.6583, 0.838], ["O", 0.2595, 0.19, 0.6435], ["O", 0.8183, 0.9123, 0.6241], ["Ti", 0.9128, 0.7877, 0.6149], ["Ti", 0.6323, 0.7695, 0.0586], ["O", 0.2737, 0.9711, 0.732], ["O", 0.7266, 0.4361, 0.3466], ["O", 0.9702, 0.4289, 0.0017], ["Ti", 0.1943, 0.828, 0.7298], ["Ti", 0.2187, 0.3002, 0.7603], ["O", 0.0763, 0.922, 0.3374], ["O", 0.9848, 0.7768, 0.4801], ["Ta", 0.5342, 0.6905, 0.518], ["O", 0.7292, 0.086, 0.0677], ["O", 0.6149, 0.0359, 0.6399], ["O", 0.0253, 0.8259, 0.719], ["Ti", 0.1288, 0.8023, 0.4283], ["Ti", 0.9996, 0.1342, 0.728], ["O", 0.9397, 0.0106, 0.8252], ["Ta", 0.148, 0.3035, 0.2561], ["Ti", 0.8489, 0.2659, 0.5574], ["Ti", 0.5845, 0.0432, 0.9541], ["O", 0.1517, 0.8532, 0.8853], ["O", 0.5939, 0.6144, 0.0418], ["O", 0.1679, 0.6564, 0.3797], ["O", 0.7132, 0.3498, 0.11], ["Ti", 0.0029, 0.8537, 0.8823], ["O", 0.7537, 0.7752, 0.1505], ["O", 0.5159, 0.8332, 0.4185], ["Ti", 0.3973, 0.1532, 0.3198], ["O", 0.499, 0.114, 0.4408], ["O", 0.7174, 0.7581, 0.9092], ["O", 0.356, 0.3046, 0.8306], ["O", 0.1993, 0.6671, 0.7133], ["Ta", 0.4124, 0.7506, 0.2841], ["O", 0.0312, 0.5581, 0.5304], ["O", 0.9549, 0.6997, 0.9047], ["O", 0.3422, 0.4381, 0.0609], ["O", 0.9901, 0.2849, 0.6561], ["O", 0.148, 0.4745, 0.2219], ["O", 0.5189, 0.7879, 0.1826], ["O", 0.9299, 0.1879, 0.9829], ["Ti", 0.3482, 0.6329, 0.7371], ["O", 0.5453, 0.2, 0.2617], ["O", 0.3038, 0.2805, 0.2927], ["O", 0.9538, 0.3082, 0.2294], ["O", 0.827, 0.6836, 0.684], ["O", 0.724, 0.0377, 0.8633], ["O", 0.1812, 0.4169, 0.668]]}, "run_times": ["r²SCAN and HSE06 on the channel's crystal in our DFT code (8 atoms): 322 s on 16 vCPUs (Intel Xeon).", "melt and quench of the insulator on the channel with PET-MAD, 10 runs (234 atoms): 878 to 1,435 s each on 16 vCPUs (AMD EPYC, Intel Xeon).", "r²SCAN relaxation of the stack in our DFT code, 10 runs (234 atoms): 280 to 949 s each on 16 vCPUs (Intel Xeon).", "melt, quench and vibrations of the glass with PET-MAD, on its energy's gradient, 6 runs (107 atoms): 3,656 to 4,447 s each on 4 vCPUs (AMD EPYC).", "r²SCAN relaxation of the glass in our DFT code, 6 runs (107 atoms): 217 to 1,549 s each on 16 vCPUs (AMD EPYC, Intel Xeon).", "levels of the glass in our DFT code, once with HSE06 and twice with dielectric-dependent PBE0, 6 runs (107 atoms): 373 to 1,463 s each on 16 vCPUs (AMD EPYC, Intel Xeon)."]}